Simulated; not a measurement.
{"formula": "Ti6O11", "space_group": "P-1", "property": "relaxed structure and formation energy", "method": {"name": "r²SCAN+U (U = 1.4 eV on Ti)", "program": "dft", "known_error": "On oxides and halides with a U in our tests, it missed measured formation enthalpies by 0.03 eV per atom and volumes by 1% on average. Its competing phases and elements may have used any of our builds. Put on one zero, their energies agreed within 0.13 meV per atom in nine of ten, but about one magnetic run in fifty ended in another state."}, "notes": ["A learned potential took the relaxation's first steps, and DFT finished it. No distortion of lower symmetry was looked for, except any that an order of spins or orbitals brings, so the crystal may be unstable against one.", "The hull is built from a list of measured and predicted phases of these elements, in the same method. Most of those were relaxed by a learned potential and then loosely by DFT, which in a few left the potential's cell as it was.", "The energies of the metals with a U, and of O₂, F₂ and Cl₂, each have a shift that is fitted to measured formation enthalpies.", "A label such as Ti1 counts that element's sites, in the structure's order.", "The formation energy is relative to Ti's fitted energy and O₂'s fitted energy.", "In our tests on six oxides and oxyhalides of Ti or V with one d electron, the gap in r²SCAN with a U was 0.1 to 0.7 eV too narrow in three, but about 0.8 too wide in the three whose measured gaps are only 0.1 to 0.2 eV.", "r²SCAN+U can choose the wrong magnetic order, or give one to a crystal that really has none.", "A U can give moments to a compound with one d electron that really has none, as it does the metal SrVO₃, and VO₂, whose ions really pair.", "With a U, an order of the d orbitals can distort a crystal far more than it really does."], "caution": "Some of these results are doubtful; see the notes after them.", "structure": {"cell": {"a": 5.307, "b": 7.526, "c": 21.008, "alpha": 87.87, "beta": 86.97, "gamma": 69.54}, "sites": [["Ti", "2i", 0.0467, 0.0171, 0.354], ["Ti", "2i", 0.0937, 0.0319, 0.0588], ["Ti", "2i", 0.1429, 0.3801, 0.2965], ["Ti", "2i", 0.1481, 0.0483, 0.2058], ["Ti", "2i", 0.1723, 0.3908, 0.115], ["Ti", "2i", 0.2098, 0.071, 0.5247], ["Ti", "2i", 0.2904, 0.4309, 0.4734], ["Ti", "2i", 0.3278, 0.1098, 0.8857], ["Ti", "2i", 0.3527, 0.4494, 0.7934], ["Ti", "2i", 0.3617, 0.1211, 0.7012], ["Ti", "2i", 0.4062, 0.4693, 0.9413], ["Ti", "2i", 0.4493, 0.4846, 0.6452], ["O", "2i", 0.0172, 0.338, 0.5187], ["O", "2i", 0.021, 0.3407, 0.2051], ["O", "2i", 0.0657, 0.0222, 0.8547], ["O", "2i", 0.072, 0.0254, 0.4446], ["O", "2i", 0.0844, 0.0294, 0.7288], ["O", "2i", 0.0909, 0.6972, 0.9322], ["O", "2i", 0.1342, 0.7132, 0.6531], ["O", "2i", 0.1529, 0.3837, 0.8792], ["O", "2i", 0.1843, 0.0602, 0.9669], ["O", "2i", 0.1944, 0.3903, 0.7066], ["O", "2i", 0.2356, 0.0784, 0.6185], ["O", "2i", 0.2704, 0.4235, 0.3826], ["O", "2i", 0.3142, 0.0962, 0.2928], ["O", "2i", 0.3169, 0.4382, 0.033], ["O", "2i", 0.3477, 0.1152, 0.121], ["O", "2i", 0.3649, 0.7894, 0.3487], ["O", "2i", 0.4091, 0.8031, 0.0682], ["O", "2i", 0.4233, 0.4755, 0.2712], ["O", "2i", 0.4227, 0.4759, 0.5551], ["O", "2i", 0.4335, 0.4777, 0.1453], ["O", "2i", 0.4729, 0.1577, 0.7933], ["O", "2i", 0.4848, 0.1605, 0.4811]], "relaxed_in": "r²SCAN+U (U = 1.4 eV on Ti)", "before_relaxation": {"source": "a calculated one from the Open Quantum Materials Database", "space_group": "C2/m", "cell": {"a": 9.841, "b": 3.761, "c": 20.909, "beta": 92.82}, "sites": [["Ti", "4i", 0.0276, 0, 0.147], ["Ti", "4i", 0.0504, 0, 0.4392], ["Ti", "4i", 0.0931, 0, 0.2962], ["Ti", "4i", 0.1394, 0, 0.9746], ["Ti", "4i", 0.2228, 0, 0.6087], ["Ti", "4i", 0.2432, 0, 0.797], ["O", "4i", 0.051, 0, 0.0569], ["O", "4i", 0.051, 0, 0.6482], ["O", "4i", 0.0582, 0, 0.7674], ["O", "4i", 0.1348, 0, 0.5272], ["O", "4i", 0.164, 0, 0.8798], ["O", "4i", 0.2072, 0, 0.2103], ["O", "4i", 0.2295, 0, 0.3786], ["O", "4i", 0.324, 0, 0.02], ["O", "4i", 0.3394, 0, 0.7065], ["O", "4i", 0.4106, 0, 0.5699], ["O", "4i", 0.4276, 0, 0.845]]}}, "values": {"formation_energy_eV_per_atom": -3.248, "energy_above_hull_meV_per_atom": 15, "band_gap_eV": 0.26, "gap_is_direct": false, "least_direct_gap_eV": 0.43, "density_g_per_cm3": 3.92, "volume_Å3_per_atom": 11.54, "magnetic_order": "ferrimagnetic", "kind_of_order_is_decided_in_this_method": false, "net_moment_μB_per_formula_unit": 0.5, "dimensions_of_bonding": 3, "is_polar": false, "nearest_neighbours_Å": {"Ti–O": 1.87}, "neighbours": {"Ti1, Ti5, Ti6, Ti7, Ti8, Ti10 and Ti12": "6 O at 1.87 to 2.12 Å", "Ti2, Ti3 and Ti11": "6 O at 1.91 to 2.19 Å", "Ti4 and Ti9": "6 O at 1.95 to 2.17 Å", "O1, O3, O4, O5, O9, O11, O12, O14, O18, O19, O20 and O22": "3 Ti at 1.87 to 2.05 Å", "O2, O8 and O15": "4 Ti at 1.95 to 2.19 Å", "O6, O7, O16 and O17": "3 Ti at 1.92 to 2.07 Å", "O10 and O13": "4 Ti at 1.91 to 2.17 Å", "O21": "4 Ti at 2.06 to 2.12 Å"}, "shortest_distances_of_other_pairs_Å": {"Ti–Ti": 2.82}, "lowest_mixture_of_other_formulas": [{"formula": "TiO2", "space_group": "I4_1/amd", "share_of_atoms": 0.529, "formation_energy_eV_per_atom": -3.301, "structure_is_from": "the Materials Project"}, {"formula": "Ti3O5", "space_group": "Cmc2_1", "share_of_atoms": 0.471, "formation_energy_eV_per_atom": -3.22, "structure_is_from": "our own calculations"}], "energy_above_that_mixture_meV_per_atom": 15}, "measured": ["Measured on Ti6O11 (C2/m): volume 11.48 Å³/atom (diffraction)."], "notes_on_the_results": {"notes": ["As its structure relaxed, its spins took another pattern, or gathered on other atoms, than in any order that was first compared. In most such crystals with a gap, another of our runs found a state with parallel spins that lay nearly as low, or lower. So its lead over parallel spins may not measure their coupling, and the kind of order isn't decided.", "The crystal's relaxation began in space group C2/m with 34 atoms in the primitive cell, and didn't keep that symmetry.", "Through its 6 O, each Ti shares edges with 4 to 6 Ti, and corners with 3 to 5 Ti (Ti–O–Ti 129 to 168°).", "Another structure of this formula, a measured one (COD 1008195) in space group P-1 too but with its atoms arranged differently, lies 11 meV per atom below the crystal. That structure has a formation energy of −3.259 eV per atom and 10.6 Å³ per atom, and is listed with 34 atoms in its primitive cell. On its own mesh of k-points, that structure's gap is 0.5 eV in r²SCAN+U (a full calculation may find another magnetic order, and a gap that differs by about 1 eV).", "The TiO₂ in the mixture lies 8 meV per atom below its usual form, which is in space group P4_2/mnm (COD 9001681).", "The Ti₃O₅ in the mixture lies 24 meV per atom below a measured form, which is in space group C2/m (COD 2310725).", "Against the structure on which the magnetic orders were first compared, the lowest one's relaxation shifts atoms by up to 0.05 Å.", "Occupations of the d shells' natural orbitals, out of 1 for each spin, with U = 1.4 eV on Ti: Ti1, 0.29, 0.28, 0.19, 0.17, 0.15 in both spins; Ti12, majority 0.29, 0.28, 0.20, 0.18, 0.15 and minority 0.29, 0.28, 0.17 × 2, 0.15; Ti2, majority 0.54, 0.26, 0.24, 0.16, 0.15 and minority 0.25, 0.24, 0.15 × 2, 0.11; Ti11, majority 0.54, 0.26, 0.24, 0.16, 0.15 and minority 0.25, 0.24, 0.15 × 2, 0.11. Other sites are left out.", "The electrons with a U may settle in several states, and this is the lowest that a search found in this cell. The orbitals with a U have less symmetry than the starting structure, and the atoms were free to follow.", "The band gap runs from the top of the valence bands at the zone-boundary point k = (0, 0.5, 0.5) in the majority spin to the bottom of the conduction bands at Γ in the other. The least direct gap within one spin lies at Γ. Here k is in the reciprocal axes of the conventional cell."]}, "run_times": {"relaxation_and_ground_state": ["The learned potential PET-MAD, first guess at the structure, which DFT may not use (34 atoms): 15 s on 4 vCPUs (Intel Xeon).", "r²SCAN+U single point, 44 runs: from 11 s (34 atoms, 24 k-points, spin-polarised) to 5.7 min (68 atoms, 160 k-points, spin-polarised) on 16 vCPUs (AMD EPYC), summing to 45 min.", "r²SCAN+U search for the lowest filling of the orbitals, 2 runs (34 atoms, 12 k-points, spin-polarised, light settings): 88 s to 9.0 min each on 4 vCPUs (AMD EPYC).", "r²SCAN+U search for the lowest filling of the orbitals (68 atoms, 6 k-points, spin-polarised, light settings): 6.8 min on 16 vCPUs (AMD EPYC).", "r²SCAN+U relaxation, 9 runs: from 31 s (34 atoms, 96 k-points, 9 steps) to 40 min (68 atoms, 56 k-points, spin-polarised, 28 steps) on 16 vCPUs (AMD EPYC), summing to 71 min.", "r²SCAN+U single point, 6 runs (spin-polarised): from 84 s (34 atoms, 80 k-points, light settings) to 11 min (34 atoms, 300 k-points) on 16 vCPUs (AMD EPYC), summing to 24 min.", "r²SCAN+U relaxation (34 atoms, 300 k-points, spin-polarised, 21 steps): 1.9 h on 16 vCPUs (AMD EPYC).", "r²SCAN+U single point with band energies, 2 runs (68 atoms, 160 k-points, spin-polarised): 4.0 min (bands at 29 k-points) and 5.9 min (bands at 104 k-points) on 16 vCPUs (AMD EPYC).", "Together these used 72 vCPU-hours."]}}